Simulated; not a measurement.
{"material": "amorphous Zr₄₃Ti₂₉Hf₁₅Al₁₃ oxide", "family": "amorphous high-κ oxides", "design": {"base": "Zr", "second": "Hf", "second_percent": 15, "third": "Ti", "third_percent": 29, "fourth": "Al", "fourth_percent": 13, "nitrogen": 0}, "nominal_atomic_percent": {"Al": 4.43, "Hf": 5.11, "O": 65.93, "Ti": 9.88, "Zr": 14.65}, "method": "One cell of this glass, which learned potentials quenched from the melt and DFT then relaxed. One cell's values scatter about the glass's. Springs kept the hot anions from pairing. So fast a quench leaves more disorder than a real glass has, and the composition may really crystallise or unmix. VASP then calculated the cells in r²SCAN+rVV10 at one k-point, without spin. A cell counts as relaxed if no force is over 0.15 eV/Å. A learned potential proposes how the ions follow a strain or a field, and directions in which it slides are pinned. That can leave one cell's modulus a fifth too high. The moduli are Voigt's averages, an upper bound. Neighbours are counted within 1.32 times the cation's usual distance to its three nearest anions, and their means are over the cations. The mean bond length averages each kind of bond's median. The formation energy is from the elements' crystals and molecules, whose runs had their own cutoff and k-meshes, with no correction. The electrons' responses are plain r²SCAN's. The spectrum is of independent electrons on a finer mesh, with the empty bands raised by HSE06's shift. Tauc's line is fitted where α is 30,000 to 200,000 per cm, and no gap is given where it ends well below the cells' lowest transitions. The index is at 633 nm, from ε∞ in a finite field, with that spectrum's dispersion.", "check_against_measurements": {"summary": "Against measurements on dense films and bulk glasses of oxides and oxynitrides, this method's mean error, and its root-mean-square error in a change, were: density 1% low and 5% (45 cases); Young's modulus 18% low and 21% (29 cases); index 1% high and 3% (34 cases); dielectric constant κ 3% low and 37% (76 cases); Tauc gap 13% low and 23% (31 cases, and 1 with no value). Over amorphous materials of all sorts, they were 1% high and 2% for 50 bond lengths, and 1% high and 13% for 53 coordination numbers. No formation energy or thermal conductivity was compared.", "properties": {"density": {"bar": "met", "least_change_taken_as_resolved": "12%"}, "Young's modulus": {"bar": "missed, with an error in a change of 21% (23% among films), against a bar of 11% and 64% for predicting no change", "least_change_taken_as_resolved": "26%"}, "refractive index": {"bar": "missed, with an error in a change of 4.1% among films, against a bar of 3.5% and 19% for predicting no change", "least_change_taken_as_resolved": "7%"}, "dielectric constant κ": {"bar": "missed, with an error in a change of 37% (45% among films), against a bar of 15% and 90% for predicting no change", "least_change_taken_as_resolved": "57%"}, "Tauc gap": {"bar": "missed, with an error in a change of 23%, against a bar of 9% and 39% for predicting no change", "least_change_taken_as_resolved": "26%"}, "mean bond length": {"bar": "missed, with an error in a change of 2.7% among films, against a bar of 2% and 22% for predicting no change", "least_change_taken_as_resolved": "4%"}, "mean coordination number": {"bar": "missed, with an error in a change of 13% (15% among films), against a bar of 10% and 69% for predicting no change", "least_change_taken_as_resolved": "17%"}}}, "known_limit": "In the comparison with measurements, five of nine films with much La or Zr had a calculated κ of 1.6 to 1.8 times the measured one, though two of LaLuO₃ had a third too little. So a rise in κ that comes from adding either may not be real.", "atoms_in_the_cell": {"Al": 4, "Hf": 5, "O": 66, "Ti": 10, "Zr": 15}, "density_g_per_cm3": 5.533, "youngs_modulus_gpa": 143.674, "mean_coordination": 6.118, "mean_bond_length_angstrom": 2.053, "formation_energy_ev_per_atom": -3.514, "static_dielectric_constant": 23.268, "refractive_index": 2.218, "tauc_gap_ev": 4.302, "bulk_modulus_gpa": 119.724, "shear_modulus_gpa": 55.26, "electronic_dielectric_constant": 4.722, "hse06_gap_between_levels_at_gamma_ev": 4.406, "failures": [], "structure_from_the_learned_potential": {"cubic_cell_side_angstrom": 10.548, "positions_angstrom": {"Al": [[6.308, 0.628, 0.975], [7.757, 3.212, 0.955], [0.038, 8.231, 8.593], [9.745, 2.757, 8.202]], "Hf": [[8.711, 7.648, 5.633], [1.71, 4.37, 8.694], [1.608, 8.851, 3.9], [6.829, 0.337, 5.604], [1.495, 9.06, 0.797]], "O": [[6.637, 7.369, 5.862], [2.188, 6.298, 8.094], [5.806, 1.629, 2.566], [9.321, 1.188, 9.003], [9.482, 1.996, 6.606], [3.102, 1.481, 6.968], [10.007, 10.013, 0.962], [8.416, 9.62, 6.188], [4.989, 7.303, 8.966], [7.509, 3.562, 5.344], [0.589, 2.786, 9.34], [2.768, 7.095, 4.271], [10.44, 4.272, 7.328], [5.499, 9.669, 6.702], [6.669, 5.285, 8.114], [7.394, 9.977, 1.782], [8.299, 3.576, 8.752], [4.578, 0.196, 1.059], [6.962, 1.051, 7.522], [0.56, 4.771, 2.034], [9.901, 7.2, 7.393], [0.158, 7.499, 4.803], [4.912, 7.897, 3.269], [5.166, 4.098, 4.3], [5.797, 9.863, 4.098], [6.589, 6.091, 3.492], [1.132, 7.608, 2.263], [1.61, 8.908, 8.526], [9.121, 5.386, 3.885], [9.264, 9.366, 8.796], [7.458, 3.752, 2.62], [3.866, 9.849, 8.711], [0.869, 1.692, 1.961], [3.125, 3.232, 9.52], [3.134, 9.884, 4.942], [2.988, 2.163, 4.185], [10.355, 5.256, 9.683], [4.45, 6.083, 5.632], [9.484, 6.597, 1.772], [4.832, 5.806, 1.245], [6.745, 9.94, 9.924], [3.306, 2.571, 1.381], [3.048, 4.684, 2.534], [4.993, 1.468, 8.966], [2.934, 7.963, 0.071], [7.914, 1.277, 4.159], [0.1, 7.776, 10.324], [8.437, 5.637, 6.264], [9.047, 2.089, 1.286], [1.013, 4.93, 4.678], [5.259, 4.293, 9.998], [7.724, 4.928, 0.521], [5.277, 1.607, 5.089], [7.972, 7.129, 9.487], [5.256, 3.516, 6.935], [2.183, 5.303, 0.019], [7.023, 7.462, 1.251], [1.744, 0.31, 10.305], [2.648, 4.131, 6.675], [6.713, 2.135, 0.091], [10.398, 2.65, 4.047], [0.087, 10.128, 3.921], [0.515, 10.355, 6.829], [3.177, 8.095, 6.715], [8.188, 8.275, 3.77], [2.504, 9.911, 2.411]], "Ti": [[3.274, 7.84, 8.868], [0.174, 6.148, 3.418], [6.458, 2.82, 3.879], [5.724, 10.397, 8.449], [6.713, 8.511, 2.842], [0.418, 6.023, 0.612], [3.656, 4.332, 0.636], [7.91, 5.684, 2.331], [3.824, 2.729, 5.961], [9.412, 0.181, 7.39]], "Zr": [[6.14, 6.194, 10.159], [6.29, 3.103, 8.677], [4.764, 8.25, 5.37], [4.127, 0.603, 3.276], [8.766, 5.631, 8.329], [9.575, 3.847, 5.453], [4.464, 5.89, 3.27], [10.512, 1.325, 0.099], [2.514, 10.093, 7.044], [3.465, 1.312, 10.299], [2.376, 6.067, 6.025], [6.335, 5.198, 6.001], [8.393, 8.827, 0.11], [1.648, 3.204, 2.985], [9.634, 1.001, 3.086]]}}, "structure_relaxed_by_dft": {"cubic_cell_side_angstrom": 10.541, "positions_angstrom": {"Al": [[6.317, 0.634, 0.976], [7.744, 3.219, 0.951], [0.049, 8.233, 8.589], [9.745, 2.757, 8.184]], "Hf": [[8.706, 7.652, 5.642], [1.721, 4.368, 8.675], [1.601, 8.856, 3.904], [6.817, 0.35, 5.613], [1.488, 9.07, 0.79]], "O": [[6.641, 7.398, 5.886], [2.17, 6.311, 8.096], [5.811, 1.616, 2.561], [9.35, 1.183, 8.972], [9.475, 1.993, 6.587], [3.128, 1.49, 6.95], [10.017, 10.012, 0.947], [8.411, 9.622, 6.159], [4.988, 7.322, 8.985], [7.497, 3.557, 5.323], [0.588, 2.802, 9.328], [2.8, 7.122, 4.26], [10.436, 4.271, 7.311], [5.468, 9.688, 6.699], [6.668, 5.301, 8.106], [7.429, 10.0, 1.788], [8.303, 3.575, 8.744], [4.587, 0.187, 1.059], [6.979, 1.047, 7.531], [0.551, 4.772, 2.023], [9.889, 7.209, 7.394], [0.182, 7.469, 4.817], [4.982, 7.846, 3.264], [5.084, 4.035, 4.334], [5.797, 9.852, 4.102], [6.58, 5.943, 3.641], [1.106, 7.622, 2.274], [1.615, 8.93, 8.558], [9.116, 5.345, 3.854], [9.259, 9.362, 8.782], [7.427, 3.74, 2.61], [3.864, 9.85, 8.73], [0.862, 1.694, 1.963], [3.122, 3.221, 9.511], [3.136, 9.884, 4.93], [2.977, 2.158, 4.173], [10.358, 5.262, 9.654], [4.441, 6.086, 5.633], [9.466, 6.582, 1.762], [4.87, 5.754, 1.281], [6.75, 9.939, 9.936], [3.324, 2.564, 1.384], [3.023, 4.694, 2.52], [4.998, 1.459, 8.933], [2.908, 7.919, 0.086], [7.894, 1.269, 4.156], [0.085, 7.772, 10.32], [8.433, 5.641, 6.237], [9.023, 2.085, 1.278], [1.022, 4.94, 4.645], [5.243, 4.302, 9.972], [7.712, 4.934, 0.534], [5.272, 1.601, 5.081], [7.971, 7.127, 9.499], [5.262, 3.513, 6.927], [2.181, 5.288, 0.014], [7.008, 7.432, 1.309], [1.753, 0.331, 10.318], [2.647, 4.153, 6.668], [6.699, 2.14, 0.085], [10.386, 2.641, 4.043], [0.058, 10.101, 3.899], [0.531, 10.329, 6.8], [3.165, 8.104, 6.714], [8.194, 8.178, 3.741], [2.5, 9.901, 2.407]], "Ti": [[3.265, 7.833, 8.878], [0.144, 6.17, 3.375], [6.439, 2.813, 3.883], [5.728, 10.381, 8.446], [6.728, 8.563, 2.842], [0.419, 6.011, 0.593], [3.656, 4.323, 0.642], [7.864, 5.687, 2.376], [3.837, 2.76, 5.938], [9.419, 0.18, 7.369]], "Zr": [[6.137, 6.19, 10.166], [6.287, 3.104, 8.662], [4.761, 8.246, 5.354], [4.108, 0.614, 3.268], [8.753, 5.63, 8.316], [9.572, 3.849, 5.432], [4.446, 5.857, 3.298], [10.517, 1.35, 0.098], [2.533, 10.101, 7.047], [3.485, 1.311, 10.283], [2.343, 6.089, 6.013], [6.331, 5.215, 5.964], [8.41, 8.816, 0.104], [1.636, 3.214, 2.996], [9.611, 0.998, 3.072]]}}, "run_times": ["melt and quench on the learned potential PET-MAD-S 1.6 (with VASP's single points, to correct its pressure), 6 runs (97 to 100 atoms): 7,050 to 7,320 s each on 4 vCPUs (AMD EPYC).", "r²SCAN+rVV10 relaxation in VASP, 6 runs (97 to 100 atoms): 320 to 873 s each on 16 vCPUs (AMD EPYC).", "r²SCAN response to a field in VASP, 4 runs (97 to 100 atoms): 1,435 to 3,286 s each on 16 vCPUs (AMD EPYC, Intel Xeon).", "r²SCAN+rVV10 force constants in VASP, 4 runs (97 to 100 atoms): 649 to 1,382 s each on 16 vCPUs (AMD EPYC).", "r²SCAN+rVV10 elastic constants in VASP, 6 runs (97 to 100 atoms): 879 to 1,309 s each on 16 vCPUs (AMD EPYC, Intel Xeon).", "HSE06 levels in VASP, 4 runs (97 to 100 atoms): 227 to 291 s each on 16 vCPUs (AMD EPYC).", "r²SCAN optical spectrum in VASP, 4 runs (97 to 100 atoms): 719 to 991 s each on 16 vCPUs (AMD EPYC, Intel Xeon)."]}